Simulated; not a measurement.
{"formula": "CuCdF4", "space_group": "I4/mcm", "property": "electric field gradients and quadrupole couplings", "method": {"name": "r²SCAN+U (U = 3 eV on Cu)", "program": "dft", "known_error": "In our tests on 74 crystals, none a known magnet or with a U, 83 quadrupole couplings lay typically 10% from the measured ones, but small ones can be far off, and in four salts with nearly degenerate d orbitals Fe's Mössbauer splittings were mostly 1.6 to 3 times too large."}, "notes": ["The gradients are for atoms at rest. Vzz is the tensor's principal value of largest size. A coupling is the size of eQVzz/h, for the isotope's tabulated quadrupole moment Q (Stone, IAEA, INDC(NDS)-0833, 2021).", "The gradients are those of the magnetic state, whose order, uneven filling of the orbitals or slight distortion can give a site a gradient or an asymmetry that the structure's symmetry forbids. Where it makes a site's atoms differ, the largest is given. An NQR line leaves out the hyperfine field of that order, which would split it.", "The remaining notes are on the crystal's structure and ground state.", "In our tests on five chlorides and bromides, the gap in r²SCAN with a U was up to 1.5 eV too narrow. We have tested no fluoride, whose gap may be several eV too narrow.", "r²SCAN+U can choose the wrong magnetic order, or give one to a crystal that really has none."], "caution": "Some of these results are doubtful; see the notes after them.", "structure": {"cell": {"a": 5.326, "c": 10.295}, "sites": [["Cu", "4d", 0, 0.5, 0], ["Cd", "4a", 0, 0, 0.25], ["F", "16l", 0.1828, 0.6828, 0.1274]], "relaxed_in": "r²SCAN+U (U = 3 eV on Cu)", "starting_structure": "a measured one from the Crystallography Open Database"}, "values": {"sites": {"Cu": {"Vzz_1e21_V_per_m2": -17.1, "asymmetry": 0.05, "Vzz_axis": "at right angles to c", "isotope": "63Cu", "quadrupole_coupling_size_MHz": 90.8, "highest_NQR_line_MHz": 45.4}, "Cd": {"Vzz_1e21_V_per_m2": 2.45, "asymmetry": 0.0}, "F": {"Vzz_1e21_V_per_m2": 7.31, "asymmetry": 0.92}}}, "ground_state": {"method": "r²SCAN+U", "program": "dft", "energy_above_hull_meV_per_atom": 0, "magnetic_order": "antiferromagnetic"}, "notes_on_the_results": {"notes": ["Among the atoms of Cu, Vzz lies along 2 different directions.", "By Löwdin's projections, Cu's d orbitals hold 9.16 electrons, and dxy + dx²−y² − (dxz + dyz)/2 − dz² is −0.76, with z along the axis of Vzz. These counts move charge from anions to cations, so they compare only between sites with like neighbours, and to about 0.03 electron. A positive imbalance makes Vzz more positive, but uneven p orbitals, which aren't counted, often outweigh it.", "Where the asymmetry is near 1, Vzz's sign and axis say little.", "The remaining notes are on the crystal's structure and ground state.", "The electrons with a U may settle in several states, and this is the lowest that a search found in this cell."]}, "run_times": {"this_property": ["r²SCAN+U single point with electric field gradients (24 atoms, 128 k-points, spin-polarised): 18 s on 16 vCPUs (AMD EPYC).", "r²SCAN+U single point (24 atoms, 128 k-points, spin-polarised): 23 s on 16 vCPUs (AMD EPYC).", "Together these used 11 vCPU-minutes."]}}